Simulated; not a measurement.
{"series": "On the (111) face of a bixbyite oxide, a metal atom takes 3 CF₃COO", "what_changes": "the compound", "about": "These values are gathered from the members' own records, and the series may have further members that aren't given here. A pair of members is compared in the methods that have both. The methods disagree on it if two put it in opposite orders, each by more than any stated margin, and it's otherwise too close to tell if one is within that margin. Signs are counted likewise. A percentage is null where the mean size is within the margin. Agreement between methods doesn't show that they're right.", "quantities": [{"quantity": "the energy to take up the last ligand from its acid, in eV", "methods_and_checks": ["A model of a step in thermal atomic layer etching. Materials and reagents are varied systematically, so this pair needn't be a known or workable etch. Each value is the energy of its equation's right side less the left, so a large positive one is a very unfavourable step. What isn't in square brackets is a gas. Each gas is the one written molecule, though some would condense or form dimers, as those of Al and Ga do strongly. Plane-wave PAW DFT, with no zero-point terms. Learned potentials proposed the structures, r²SCAN+rVV10 converged them, and any other method is a single point on those. RPBE has no dispersion term, so can put a state that dispersion binds, as it does a large adsorbed molecule, far too high. This sort missed our check against whether acetylacetone etches oxide powders continuously, a little or not at all, which tests only an order. Over 9 cases, the energy of an atom's whole removal from one flat face in r²SCAN+rVV10 put 7 of 20 like pairs (35%) in the measured order, where the mark was 75% and chance gives 50%. So these energies alone don't tell which oxides an acid etches. No other acid was tested. Split afterwards, 4 of 6 pairs of one valence were right, but only 3 of the other 14. The likely reason is that these energies lack the entropy of the gas that is used up, and so favour a metal that takes more ligands. With two or more ligands on the atom, one search alone can miss a far lower form. "], "members": [{"member": "In₂O₃", "note": "[In with 2 CF₃COO, 2 H] + CF₃COOH → [In with 3 CF₃COO, 3 H]. With 2 CF₃COO, 1 of the surface's own O has changed site. That state's energy includes this, on which the methods can differ much. By a learned potential, the surface with 2 CF₃COO on its In atom and 2 H on its O atoms is metastable by about 1.1 eV. Its own record lists a doubt.", "r²SCAN+rVV10": -1.47, "HSE06-D3(BJ)": -1.35, "rev-vdW-DF2": -1.16, "RPBE": -0.41, "ωB97M-V": -1.39}, {"member": "Sc₂O₃", "note": "[Sc with 2 CF₃COO, 2 H] + CF₃COOH → [Sc with 3 CF₃COO, 3 H]. With 2 CF₃COO, 1 of the surface's own O has changed site. That state's energy includes this, on which the methods can differ much. With 3 CF₃COO, 2 of the surface's own O have changed site. That state's energy includes this, on which the methods can differ much. By a learned potential, the surface with 2 CF₃COO on its Sc atom and 2 H on its O atoms is metastable by about 0.8 eV.", "r²SCAN+rVV10": -1.96, "HSE06-D3(BJ)": -1.66, "rev-vdW-DF2": -1.56, "RPBE": -0.19, "ωB97M-V": -1.94}, {"member": "Y₂O₃", "note": "[Y with 2 CF₃COO, 2 H] + CF₃COOH → [Y with 3 CF₃COO, 3 H]. With 2 CF₃COO, 1 of the surface's own O has changed site. That state's energy includes this, on which the methods can differ much. With 3 CF₃COO, 2 of the surface's own O have changed site. That state's energy includes this, on which the methods can differ much. By a learned potential, the surface with 3 CF₃COO on its Y atom and 3 H on its O atoms is metastable by about 0.9 eV.", "r²SCAN+rVV10": -2.45, "HSE06-D3(BJ)": -2.22, "rev-vdW-DF2": -2.09, "RPBE": -1.13, "ωB97M-V": -2.41}], "agreement": {"margin": 0.03, "all methods but RPBE": {"on_each_member's_sign": {"agree": 3, "disagree": 0}, "on_each_pair's_order": {"agree": 3, "disagree": 0}}, "all methods": {"on_each_member's_sign": {"agree": 3, "disagree": 0}, "on_each_pair's_order": {"agree": 2, "disagree": 1}}, "HSE06-D3(BJ) against r²SCAN+rVV10": {"on_each_member's_sign": {"agree": 3, "disagree": 0}, "on_each_pair's_order": {"agree": 3, "disagree": 0}, "mean_difference": 0.217, "mean_absolute_difference_as_percent_of_the_mean_size": 11.1, "mean_absolute_difference_in_changes_between_members_as_percent_of_their_mean_size": 18.4}, "rev-vdW-DF2 against r²SCAN+rVV10": {"on_each_member's_sign": {"agree": 3, "disagree": 0}, "on_each_pair's_order": {"agree": 3, "disagree": 0}, "mean_difference": 0.357, "mean_absolute_difference_as_percent_of_the_mean_size": 18.2, "mean_absolute_difference_in_changes_between_members_as_percent_of_their_mean_size": 9.2}, "ωB97M-V against r²SCAN+rVV10": {"on_each_member's_sign": {"agree": 3, "disagree": 0}, "on_each_pair's_order": {"agree": 3, "disagree": 0}, "mean_difference": 0.0467, "mean_absolute_difference_as_percent_of_the_mean_size": 2.4, "mean_absolute_difference_in_changes_between_members_as_percent_of_their_mean_size": 6.1}, "RPBE against r²SCAN+rVV10": {"on_each_member's_sign": {"agree": 3, "disagree": 0}, "on_each_pair's_order": {"agree": 2, "disagree": 1}, "mean_difference": 1.38, "mean_absolute_difference_as_percent_of_the_mean_size": 70.6, "mean_absolute_difference_in_changes_between_members_as_percent_of_their_mean_size": 72.4}}}, {"quantity": "the energy for the atom to leave with its ligands, in eV", "methods_and_checks": ["A model of a step in thermal atomic layer etching. Materials and reagents are varied systematically, so this pair needn't be a known or workable etch. Each value is the energy of its equation's right side less the left, so a large positive one is a very unfavourable step. What isn't in square brackets is a gas. Each gas is the one written molecule, though some would condense or form dimers, as those of Al and Ga do strongly. Plane-wave PAW DFT, with no zero-point terms. Learned potentials proposed the structures, r²SCAN+rVV10 converged them, and any other method is a single point on those. RPBE has no dispersion term, so can put a state that dispersion binds, as it does a large adsorbed molecule, far too high. This sort missed our check against whether acetylacetone etches oxide powders continuously, a little or not at all, which tests only an order. Over 9 cases, the energy of an atom's whole removal from one flat face in r²SCAN+rVV10 put 7 of 20 like pairs (35%) in the measured order, where the mark was 75% and chance gives 50%. So these energies alone don't tell which oxides an acid etches. No other acid was tested. Split afterwards, 4 of 6 pairs of one valence were right, but only 3 of the other 14. The likely reason is that these energies lack the entropy of the gas that is used up, and so favour a metal that takes more ligands. With two or more ligands on the atom, one search alone can miss a far lower form. "], "members": [{"member": "In₂O₃", "note": "[In with 3 CF₃COO, 3 H] → [vacancy, 3 H] + In(CF₃COO)₃. By a learned potential, the surface with 3 CF₃COO on its In atom and 3 H on its O atoms is metastable by about 1.1 eV. Its own record lists a doubt.", "r²SCAN+rVV10": 4.81, "HSE06-D3(BJ)": 4.58, "rev-vdW-DF2": 3.75, "RPBE": 1.2, "ωB97M-V": 4.99}, {"member": "Sc₂O₃", "note": "[Sc with 3 CF₃COO, 3 H] → [vacancy, 3 H] + Sc(CF₃COO)₃. With 3 CF₃COO, 2 of the surface's own O have changed site. That state's energy includes this, on which the methods can differ much. By a learned potential, the surface with 3 CF₃COO on its Sc atom and 3 H on its O atoms is metastable by about 0.6 eV.", "r²SCAN+rVV10": 6.03, "HSE06-D3(BJ)": 5.96, "rev-vdW-DF2": 5.16, "RPBE": 2.17, "ωB97M-V": 6.26}, {"member": "Y₂O₃", "note": "[Y with 3 CF₃COO, 3 H] → [vacancy, 3 H] + Y(CF₃COO)₃. With 3 CF₃COO, 2 of the surface's own O have changed site. That state's energy includes this, on which the methods can differ much. By a learned potential, the surface with 3 CF₃COO on its Y atom and 3 H on its O atoms is metastable by about 0.9 eV.", "r²SCAN+rVV10": 7.36, "HSE06-D3(BJ)": 7.07, "rev-vdW-DF2": 6.47, "RPBE": 3.57, "ωB97M-V": 7.62}], "agreement": {"margin": 0.03, "all methods but RPBE": {"on_each_member's_sign": {"agree": 3, "disagree": 0}, "on_each_pair's_order": {"agree": 3, "disagree": 0}}, "all methods": {"on_each_member's_sign": {"agree": 3, "disagree": 0}, "on_each_pair's_order": {"agree": 3, "disagree": 0}}, "HSE06-D3(BJ) against r²SCAN+rVV10": {"on_each_member's_sign": {"agree": 3, "disagree": 0}, "on_each_pair's_order": {"agree": 3, "disagree": 0}, "mean_difference": -0.197, "mean_absolute_difference_as_percent_of_the_mean_size": 3.2, "mean_absolute_difference_in_changes_between_members_as_percent_of_their_mean_size": 8.6}, "rev-vdW-DF2 against r²SCAN+rVV10": {"on_each_member's_sign": {"agree": 3, "disagree": 0}, "on_each_pair's_order": {"agree": 3, "disagree": 0}, "mean_difference": -0.94, "mean_absolute_difference_as_percent_of_the_mean_size": 15.5, "mean_absolute_difference_in_changes_between_members_as_percent_of_their_mean_size": 7.5}, "ωB97M-V against r²SCAN+rVV10": {"on_each_member's_sign": {"agree": 3, "disagree": 0}, "on_each_pair's_order": {"agree": 3, "disagree": 0}, "mean_difference": 0.223, "mean_absolute_difference_as_percent_of_the_mean_size": 3.7, "mean_absolute_difference_in_changes_between_members_as_percent_of_their_mean_size": 3.1}, "RPBE against r²SCAN+rVV10": {"on_each_member's_sign": {"agree": 3, "disagree": 0}, "on_each_pair's_order": {"agree": 3, "disagree": 0}, "mean_difference": -3.75, "mean_absolute_difference_as_percent_of_the_mean_size": 61.9, "mean_absolute_difference_in_changes_between_members_as_percent_of_their_mean_size": 9.8}}}, {"quantity": "the energy of the whole removal from this site, in eV", "methods_and_checks": ["A model of a step in thermal atomic layer etching. Materials and reagents are varied systematically, so this pair needn't be a known or workable etch. Each value is the energy of its equation's right side less the left, so a large positive one is a very unfavourable step. What isn't in square brackets is a gas. Each gas is the one written molecule, though some would condense or form dimers, as those of Al and Ga do strongly. Plane-wave PAW DFT, with no zero-point terms. Learned potentials proposed the structures, r²SCAN+rVV10 converged them, and any other method is a single point on those. RPBE has no dispersion term, so can put a state that dispersion binds, as it does a large adsorbed molecule, far too high. This sort missed our check against whether acetylacetone etches oxide powders continuously, a little or not at all, which tests only an order. Over 9 cases, the energy of an atom's whole removal from one flat face in r²SCAN+rVV10 put 7 of 20 like pairs (35%) in the measured order, where the mark was 75% and chance gives 50%. So these energies alone don't tell which oxides an acid etches. No other acid was tested. Split afterwards, 4 of 6 pairs of one valence were right, but only 3 of the other 14. The likely reason is that these energies lack the entropy of the gas that is used up, and so favour a metal that takes more ligands. With two or more ligands on the atom, one search alone can miss a far lower form. "], "members": [{"member": "In₂O₃", "note": "[surface] + 3 CF₃COOH → [vacancy, 3 H] + In(CF₃COO)₃. Its own record lists a doubt.", "r²SCAN+rVV10": -0.83, "HSE06-D3(BJ)": -0.6, "rev-vdW-DF2": -0.65, "RPBE": -0.59, "ωB97M-V": -0.69}, {"member": "Sc₂O₃", "note": "[surface] + 3 CF₃COOH → [vacancy, 3 H] + Sc(CF₃COO)₃.", "r²SCAN+rVV10": -0.61, "HSE06-D3(BJ)": -0.32, "rev-vdW-DF2": -0.46, "RPBE": -0.52, "ωB97M-V": -0.5}, {"member": "Y₂O₃", "note": "[surface] + 3 CF₃COOH → [vacancy, 3 H] + Y(CF₃COO)₃.", "r²SCAN+rVV10": -0.98, "HSE06-D3(BJ)": -0.8, "rev-vdW-DF2": -0.85, "RPBE": -1.08, "ωB97M-V": -0.89}], "agreement": {"margin": 0.03, "all methods but RPBE": {"on_each_member's_sign": {"agree": 3, "disagree": 0}, "on_each_pair's_order": {"agree": 3, "disagree": 0}}, "all methods": {"on_each_member's_sign": {"agree": 3, "disagree": 0}, "on_each_pair's_order": {"agree": 3, "disagree": 0}}, "HSE06-D3(BJ) against r²SCAN+rVV10": {"on_each_member's_sign": {"agree": 3, "disagree": 0}, "on_each_pair's_order": {"agree": 3, "disagree": 0}, "mean_difference": 0.233, "mean_absolute_difference_as_percent_of_the_mean_size": 28.9, "mean_absolute_difference_in_changes_between_members_as_percent_of_their_mean_size": 29.7}, "rev-vdW-DF2 against r²SCAN+rVV10": {"on_each_member's_sign": {"agree": 3, "disagree": 0}, "on_each_pair's_order": {"agree": 3, "disagree": 0}, "mean_difference": 0.153, "mean_absolute_difference_as_percent_of_the_mean_size": 19.0, "mean_absolute_difference_in_changes_between_members_as_percent_of_their_mean_size": 13.5}, "ωB97M-V against r²SCAN+rVV10": {"on_each_member's_sign": {"agree": 3, "disagree": 0}, "on_each_pair's_order": {"agree": 3, "disagree": 0}, "mean_difference": 0.113, "mean_absolute_difference_as_percent_of_the_mean_size": 14.0, "mean_absolute_difference_in_changes_between_members_as_percent_of_their_mean_size": 13.5}, "RPBE against r²SCAN+rVV10": {"on_each_member's_sign": {"agree": 3, "disagree": 0}, "on_each_pair's_order": {"agree": 3, "disagree": 0}, "mean_difference": 0.0767, "mean_absolute_difference_as_percent_of_the_mean_size": 17.8, "mean_absolute_difference_in_changes_between_members_as_percent_of_their_mean_size": 91.9}}}, {"quantity": "the energy of the whole removal from the bulk crystal, in eV", "methods_and_checks": ["A model of a step in thermal atomic layer etching. Materials and reagents are varied systematically, so this pair needn't be a known or workable etch. Each value is the energy of its equation's right side less the left, so a large positive one is a very unfavourable step. What isn't in square brackets is a gas. Each gas is the one written molecule, though some would condense or form dimers, as those of Al and Ga do strongly. Plane-wave PAW DFT, with no zero-point terms. Learned potentials proposed the structures, r²SCAN+rVV10 converged them, and any other method is a single point on those. RPBE has no dispersion term, so can put a state that dispersion binds, as it does a large adsorbed molecule, far too high. This sort missed our check against whether acetylacetone etches oxide powders continuously, a little or not at all, which tests only an order. Over 9 cases, the energy of an atom's whole removal from one flat face in r²SCAN+rVV10 put 7 of 20 like pairs (35%) in the measured order, where the mark was 75% and chance gives 50%. So these energies alone don't tell which oxides an acid etches. No other acid was tested. Split afterwards, 4 of 6 pairs of one valence were right, but only 3 of the other 14. The likely reason is that these energies lack the entropy of the gas that is used up, and so favour a metal that takes more ligands. With two or more ligands on the atom, one search alone can miss a far lower form. "], "members": [{"member": "In₂O₃", "note": "[In's share of the crystal] + 3 CF₃COOH → In(CF₃COO)₃ + 1.5 H₂O. Its own record lists a doubt.", "r²SCAN+rVV10": 0.41, "HSE06-D3(BJ)": 0.54, "rev-vdW-DF2": 0.27, "RPBE": -0.27, "ωB97M-V": 0.49}, {"member": "Sc₂O₃", "note": "[Sc's share of the crystal] + 3 CF₃COOH → Sc(CF₃COO)₃ + 1.5 H₂O.", "r²SCAN+rVV10": 0.76, "HSE06-D3(BJ)": 1.01, "rev-vdW-DF2": 0.71, "RPBE": 0.16, "ωB97M-V": 0.83}, {"member": "Y₂O₃", "note": "[Y's share of the crystal] + 3 CF₃COOH → Y(CF₃COO)₃ + 1.5 H₂O.", "r²SCAN+rVV10": 0.43, "HSE06-D3(BJ)": 0.6, "rev-vdW-DF2": 0.39, "RPBE": -0.2, "ωB97M-V": 0.49}], "agreement": {"margin": 0.03, "all methods but RPBE": {"on_each_member's_sign": {"agree": 3, "disagree": 0}, "on_each_pair's_order": {"agree": 2, "disagree": 0, "too_close_to_tell": 1}}, "all methods": {"on_each_member's_sign": {"agree": 1, "disagree": 2}, "on_each_pair's_order": {"agree": 2, "disagree": 0, "too_close_to_tell": 1}}, "HSE06-D3(BJ) against r²SCAN+rVV10": {"on_each_member's_sign": {"agree": 3, "disagree": 0}, "on_each_pair's_order": {"agree": 2, "disagree": 0, "too_close_to_tell": 1}, "mean_difference": 0.183, "mean_absolute_difference_as_percent_of_the_mean_size": 34.4, "mean_absolute_difference_in_changes_between_members_as_percent_of_their_mean_size": 34.3}, "rev-vdW-DF2 against r²SCAN+rVV10": {"on_each_member's_sign": {"agree": 3, "disagree": 0}, "on_each_pair's_order": {"agree": 2, "disagree": 0, "too_close_to_tell": 1}, "mean_difference": -0.0767, "mean_absolute_difference_as_percent_of_the_mean_size": 14.4, "mean_absolute_difference_in_changes_between_members_as_percent_of_their_mean_size": 28.6}, "ωB97M-V against r²SCAN+rVV10": {"on_each_member's_sign": {"agree": 3, "disagree": 0}, "on_each_pair's_order": {"agree": 2, "disagree": 0, "too_close_to_tell": 1}, "mean_difference": 0.07, "mean_absolute_difference_as_percent_of_the_mean_size": 13.1, "mean_absolute_difference_in_changes_between_members_as_percent_of_their_mean_size": 5.7}, "RPBE against r²SCAN+rVV10": {"on_each_member's_sign": {"agree": 1, "disagree": 2}, "on_each_pair's_order": {"agree": 2, "disagree": 0, "too_close_to_tell": 1}, "mean_difference": -0.637, "mean_absolute_difference_as_percent_of_the_mean_size": 119.4, "mean_absolute_difference_in_changes_between_members_as_percent_of_their_mean_size": 22.9}}}]}